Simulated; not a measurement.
{"formula": "Cs2LiAl3F12", "space_group": "R-3m", "property": "point defect", "of": {"defect": "Al on Li's site"}, "method": {"name": "DD-RSH-CAM supercell at one k-point, with the atoms held where r²SCAN left them after a search in PBEsol, and corrected for its size", "program": "VASP 6.6.1, with our DFT code for the band gap and the permittivities, and pydefect 0.10.1 for the correction"}, "notes": ["Charges from +2 to 0 were calculated, in a supercell of 72 atoms whose images lie 9.9 Å apart. There, at one mean-value k-point, away from Γ, VASP relaxed eight defect structures with PBEsol, and then, with r²SCAN, the best at each charge that the defect held. A relaxation stops, often at its first step in the second functional, once it is predicted to gain under 4 meV more in the first or 8 meV in the second, and that gain is counted. One that runs out of steps may have up to 50 meV left. The size correction (after Kumagai and Oba) uses a static permittivity of 5.5 to 8.2 by axis.", "Only the nearest neighbours are listed, so longer bonds may be left out.", "In our tests on seven alkali halides, DD-RSH-CAM's gap was within 0.45 eV of the measured one in five, and 0.8 and 1.3 eV too wide in the two fluorides. So this gap may be too wide, and levels may lie nearer one edge or both than is given.", "The remaining notes are on the crystal's structure and ground state.", "The gap of a halide in r²SCAN is typically 25 to 35% too narrow, by our tests."], "caution": "Some of these results are doubtful; see the notes after them.", "values": {"host_band_gap_eV": 14.03, "stable_charges": [2, 0], "further_charges_may_be_stable": true, "transition_levels": [{"charges": "+2/0", "above_valence_band_eV": 11.25, "below_conduction_band_eV": 2.78}]}, "structure": {"cell": {"a": 6.974, "c": 17.488}, "sites": [["Cs", "6c", 0, 0, 0.373], ["Li", "3a", 0, 0, 0], ["Al", "9d", 0.5, 0, 0.5], ["F", "18h", 0.1255, 0.8745, 0.1821], ["F", "18h", 0.1385, 0.8615, 0.9317]], "relaxed_in": "r²SCAN", "starting_structure": "a measured one from the Crystallography Open Database"}, "ground_state": {"method": "r²SCAN", "program": "our DFT code", "energy_above_hull_meV_per_atom": 0, "magnetic_order": "none"}, "notes_on_the_results": {"notes": ["VASP then ran DD-RSH-CAM on three of the defect's structures and on the perfect cell, with the atoms held. Those are the states that were stable in r²SCAN or might become so, and the hybrid hasn't tested any other charge. The valence-band top is the perfect cell's highest level, moved by r²SCAN's step from its k-point to the true top, and the gap of 14.0 eV is DD-RSH-CAM's by our DFT code. DD-RSH-CAM's share of exact exchange falls from 100% at short range to 48% at long range, which is the inverse of the crystal's electronic permittivity, and is half way between at 0.3 Å.", "As the Fermi level rises through the gap, the defect's charge goes from +2 to 0. (+2/0) lies 11.25 eV above the valence-band top and 2.78 eV below the conduction-band bottom. It takes more than one electron at once (negative U), and there the charge +1 lies 0.62 eV higher. No negative state was found to be stable in the gap.", "Counting from the valence-band top, the study from r²SCAN's energies, in HSE06's gap of 9.6 eV, has (+2/0) at 8.26 eV. That puts (+2/0) 1.35 eV below HSE06's conduction-band bottom.", "At a charge of +2, it has 6 F at 1.84 Å, where Li had 6 F at 2.06 Å. At a charge of 0, it has 3 F at 1.99 Å, where Li had 6 F at 2.06 Å (of which 3 F are now 2.60 Å away), and 3 F atoms have moved 0.7 Å away from the defect's site.", "At a charge of +2, DD-RSH-CAM leaves a force of 0.8 eV/Å, net of any in the perfect cell, on an atom, so that state might gain up to some tenths of an eV by relaxing.", "No run was made at a negative charge, since the search stops where PBEsol shows no level of the defect's own for more electrons, so such a state isn't ruled out."], "on_the_method": {"known_error": "This sort of defect wasn't checked systematically, but donors' levels deeper than 0.1 eV were 0.4 eV from measured ones on average, and anion vacancies' 0.2 eV."}}, "run_times": {"this_property": ["Our DFT code, r²SCAN DFPT permittivity and Born charges with their ground state (18 atoms, 50 k-points, further k-points of its own for the field's response): 17 s on 4 vCPUs (Intel Xeon 6975P-C).", "Our DFT code, RPA@r²SCAN dielectric matrix at one q-point with its ground state (18 atoms, 4 k-points, 1,024 empty bands, 150 eV screening cutoff): 16 s on 16 vCPUs (Intel Xeon).", "Our DFT code, DD-RSH-CAM single point (18 atoms, 3×3×3 k-mesh): 23 s on 16 vCPUs (AMD EPYC).", "Our DFT code, DD-RSH-CAM's screened stand-in single point with band energies (18 atoms, 3×3×3 k-mesh, bands at 1 k-point): 29 s on 16 vCPUs (Intel Xeon).", "Our DFT code, r²SCAN single point (18 atoms, 50 k-points): 7 s on 4 vCPUs (AMD EPYC).", "Our DFT code, HSE06 single point with band energies (18 atoms, 3×3×3 k-mesh, bands at 1 k-point): 25 s on 16 vCPUs (AMD EPYC).", "Our DFT code, r²SCAN single point with band energies (18 atoms, 108 k-points, bands at 4 k-points): 10 s on 4 vCPUs (AMD EPYC).", "Our DFT code, r²SCAN DFPT Γ-point phonons, permittivity and Born charges with their ground state (18 atoms, 50 k-points, further k-points of its own for the field's response): 27 s on 16 vCPUs (AMD EPYC).", "pydefect, finite-size charge corrections, 9 runs: 1 to 6 s each on 4 vCPUs, summing to 25 s.", "Its runs, timed or not, include those on the perfect crystal, and the semilocal search for the defect's structures."]}}